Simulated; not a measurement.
{"formula": "CsNi(CN)2Br", "space_group": "I4/mmm", "property": "dielectric response", "method": {"name": "r²SCAN finite displacements for the vibrations and the Born charges, by forces and Berry phases, and HSE06 perturbation theory for the electronic permittivity, at 0 K, in its magnetic order and averaged over that order's domains", "program": "dft", "known_error": "In our tests of this method on magnetic insulators in which HSE06 gave a value, most of them with a U, the electronic permittivity was typically 5% from the measured one (12 crystals, whose mean errors reached 10%), and the static one typically 7% (15, many measured at room temperature, whose mean errors reached 21%)."}, "notes": ["Perturbation theory here doesn't take r²SCAN with spin, so the electronic permittivity is HSE06's, on the same structure.", "The indices and the reflectance, at normal incidence, hold well below the gap and above the vibrations, and the polarisability is by Clausius and Mossotti's relation. A single permittivity is a mean over directions, and the single index and the reflectance follow from the mean electronic permittivity. The principal indices are listed lowest first, and the birefringence is their spread.", "Tensors have x along a and y in the plane of a and b, and a Born tensor is that of the atom at its site's listed position, with a row for each direction of the field. An element's sites are numbered in the structure's order.", "The listed frequencies are harmonic, at Γ and transverse, with each degenerate set given once. Stability away from Γ wasn't calculated.", "The remaining notes are on the crystal's structure and ground state.", "r²SCAN can choose the wrong magnetic order, or give one to a crystal that really has none."], "caution": "Some of these results are doubtful; see the notes after them.", "values": {"static_permittivity": null, "electronic_permittivity": 3.14, "ionic_permittivity": null, "refractive_index": 1.77, "principal_refractive_indices": [1.769, 1.769, 1.777], "birefringence": 0.007, "reflectance_below_the_gap": 0.078, "electronic_polarisability_Å3_per_formula_unit": 14.6, "static_permittivity_tensor": null, "electronic_permittivity_tensor": [[3.13, 0, 0], [0, 3.13, 0], [0, 0, 3.16]], "born_charges_e": [{"site": "Cs", "mean": 1.29, "tensor": [[1.37, 0, 0], [0, 1.37, 0], [0, 0, 1.14]]}, {"site": "Ni1", "mean": -0.11, "tensor": [[-0.98, 0, 0], [0, -0.98, 0], [0, 0, 1.62]]}, {"site": "Ni2", "mean": 1.96, "tensor": [[1.64, 0, 0], [0, 1.64, 0], [0, 0, 2.62]]}, {"site": "C", "mean": 0.33, "tensor": [[0.64, 0.31, 0], [0.31, 0.64, 0], [0, 0, -0.28]]}, {"site": "N", "mean": -0.8, "tensor": [[-0.98, -0.45, 0], [-0.45, -0.98, 0], [0, 0, -0.46]]}, {"site": "Br", "mean": -1.27, "tensor": [[-1.02, 0, 0], [0, -1.02, 0], [0, 0, -1.78]]}], "infrared_active_frequencies_cm-1": [22, 54, 79, 102, 158, 233, 258, 260, 458, 484, 568, 2183], "permittivity_that_each_adds": null, "other_optical_frequencies_cm-1": [21, 25, 68, 90, 116, 170, 194, 275, 361, 371, 432, 466, 501, 524, 2192, 2217], "highest_polar_longitudinal_frequency_cm-1": 2188}, "structure": {"cell": {"a": 7.124, "c": 11.552}, "sites": [["Cs", "4d", 0, 0.5, 0.25], ["Ni", "2a", 0, 0, 0], ["Ni", "2b", 0, 0, 0.5], ["C", "8h", 0.1827, 0.1827, 0], ["N", "8h", 0.2981, 0.2981, 0], ["Br", "4e", 0, 0, 0.2734]], "relaxed_in": "r²SCAN", "starting_structure": "a calculated one from the Open Quantum Materials Database"}, "ground_state": {"method": "r²SCAN", "program": "dft", "energy_above_hull_meV_per_atom": 161, "magnetic_order": "antiferromagnetic"}, "notes_on_the_results": {"notes": ["Those differ slightly, which adds to the error of any difference between the runs, and can by itself fail a check.", "The static permittivity is too unsure to count as a result. It rests on a polar vibration so soft, at 22 cm⁻¹, that a small error in the forces would change it by more than a fifth. As calculated, the static permittivity would be 5.02 in the plane of a and b and 21.7 along c, with a mean of 10.6. The polar vibrations' mean frequency, weighted by what each adds and taken over inverse squares, is only roughly 25 cm⁻¹.", "The lowest optical vibration's kinetic energy is 100% Cs, and the highest one's 56% C and 44% N.", "The structure's symmetry forbids piezoelectricity.", "For comparison, the crystal was relaxed again and calculated wholly in PBEsol, with a U of 6.2 eV on Ni. Its volume there is 0.1% smaller. Its gap on the k-mesh is then 2.57 eV. That gives a mean electronic permittivity of 3.42 and no firm static one, with the lowest vibration at 19 cm⁻¹. That relaxation, and any run in PBEsol with phonons or Berry phases, count in this record's times, but not in its values.", "The remaining notes are on the crystal's structure and ground state.", "Without a U, the gap in r²SCAN of a compound with moments on an open d shell can be several times too narrow."]}, "run_times": {"this_property": ["r²SCAN finite-difference Γ-point phonons with their ground state (28 atoms, 30 k-points, spin-polarised): 12 min on 16 vCPUs (AMD EPYC).", "r²SCAN single point with Berry-phase polarisation, 25 runs (28 atoms, 4×4×4 k-mesh, spin-polarised): 30 to 65 s each on 16 vCPUs, summing to 19 min.", "HSE06 single point (28 atoms, 15 k-points, spin-polarised): 77 s on 16 vCPUs (Intel Xeon).", "HSE06 DFPT permittivity and Born charges with their ground state (28 atoms, 15 k-points, spin-polarised): 42 min on 32 vCPUs (Intel Xeon).", "PBEsol+U single point, 2 runs (28 atoms, 25 k-points, spin-polarised): 28 to 31 s each on 4 vCPUs (AMD EPYC).", "PBEsol+U single point (28 atoms, 64 k-points, spin-polarised): 28 s on 16 vCPUs (AMD EPYC).", "PBEsol+U search for the lowest filling of the orbitals (28 atoms, 4 k-points, spin-polarised, light settings): 40 s on 4 vCPUs (AMD EPYC).", "PBEsol+U single point, 2 runs (28 atoms, 25 k-points, spin-polarised): 92 to 98 s each on 4 vCPUs (AMD EPYC).", "PBEsol+U single point, 2 runs (28 atoms, 25 k-points, spin-polarised): 2.5 to 3.5 min each on 16 vCPUs (AMD EPYC).", "PBEsol+U relaxation (28 atoms, 25 k-points, spin-polarised, 5 steps): 23 s on 16 vCPUs (AMD EPYC).", "PBEsol+U single point with band energies, 3 runs (28 atoms, 64 k-points, spin-polarised): from 25 s (bands at 22 k-points) to 46 s (bands at 56 k-points) on 16 vCPUs (AMD EPYC), summing to 1.8 min.", "PBEsol+U DFPT Γ-point phonons, permittivity and Born charges with their ground state (28 atoms, 30 k-points, further k-points of its own for the field's response, spin-polarised): 5.8 min on 16 vCPUs (AMD EPYC).", "Together these used 35 vCPU-hours."]}}